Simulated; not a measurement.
{"formula": "MoMn2GaN", "space_group": "P4/mmm", "property": "altermagnetism and spin splitting", "method": {"name": "r²SCAN", "program": "dft", "known_error": "Its classing of a given order agreed with a second analysis for all 137 antiferromagnets in our tests, so it is as sure as the calculated order and structure."}, "notes": ["In the calculated order, spins are opposed in half of the Mn–Mn pairs at 2.78 Å and in all at 3.93 Å. The real crystal's pattern can be another.", "The remaining notes are on the crystal's structure and ground state.", "r²SCAN can give a metal moments that are too large, or that the real one lacks, and can choose the wrong order."], "caution": "The crystal's structure or ground state is in some doubt; see the notes after the results.", "structure": {"cell": {"a": 3.93, "c": 4.1}, "sites": [["Mo", "1a", 0, 0, 0], ["Mn", "2e", 0, 0.5, 0.5], ["Ga", "1c", 0.5, 0.5, 0], ["N", "1b", 0, 0, 0.5]], "relaxed_in": "r²SCAN", "starting_structure": "a calculated one from the Alexandria database"}, "values": {"is_altermagnet": false, "largest_spin_moment_within_a_sphere_μB": 2.93, "best_other_order_less_best_altermagnet_meV_per_magnetic_atom": -31}, "ground_state": {"method": "r²SCAN", "program": "dft", "energy_above_hull_meV_per_atom": 19, "magnetic_order": "antiferromagnetic"}, "notes_on_the_results": {"notes": ["It isn't an altermagnet, since a translation takes one spin's atoms to the other's, which makes the two spins' bands the same at every k-point. Of the orders that were searched, the best altermagnet lies 31 meV per Mn higher. That compares the best order of each sort on the structure and k-points of the search's rougher runs, and so leaves out what each gains by relaxing.", "The remaining notes are on the crystal's structure and ground state.", "In its magnetic order, a distortion strains the crystal by up to 0.3%, which is averaged out in the structure that is given."]}}